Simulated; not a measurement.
{"formula": "Mn2F7", "space_group": "P-1", "property": "altermagnetism and spin splitting", "method": {"name": "r²SCAN+U+rVV10 (U = 1.7 eV on Mn)", "program": "dft", "known_error": "Its classing of a given order agreed with a second analysis for all 137 antiferromagnets in our tests, so it is as sure as the calculated order and structure."}, "notes": ["The remaining notes are on the crystal's structure and ground state.", "In our tests on five chlorides and bromides, the gap in r²SCAN with a U was up to 1.5 eV too narrow. We have tested no fluoride, whose gap may be several eV too narrow.", "r²SCAN+U+rVV10 can choose the wrong magnetic order, or give one to a crystal that really has none."], "caution": "The crystal's structure or ground state is in some doubt; see the notes after the results.", "values": {"is_altermagnet": false, "largest_spin_moment_within_a_sphere_μB": 3.11}, "structure": {"cell": {"a": 5.223, "b": 5.883, "c": 8.281, "alpha": 72.75, "beta": 77.24, "gamma": 85.51}, "sites": [["Mn", "2i", 0.2146, 0.4551, 0.3239], ["Mn", "2i", 0.2796, 0.2954, 0.8119], ["F", "2i", 0.0521, 0.6041, 0.1165], ["F", "2i", 0.1003, 0.1767, 0.3581], ["F", "2i", 0.1685, 0.4051, 0.59], ["F", "2i", 0.1878, 0.0131, 0.8351], ["F", "2i", 0.3625, 0.2364, 0.0098], ["F", "2i", 0.3721, 0.7524, 0.2949], ["F", "2i", 0.4148, 0.609, 0.7472]], "relaxed_in": "r²SCAN+U+rVV10 (U = 1.7 eV on Mn)", "starting_structure": "a calculated one from the Materials Project"}, "ground_state": {"method": "r²SCAN+U+rVV10", "program": "dft", "energy_above_hull_meV_per_atom": 91, "magnetic_order": "antiferromagnetic"}, "notes_on_the_results": {"notes": ["In the calculated order, spins are opposed in all of the Mn1–Mn2 pairs at 2.95 Å and in none at 3.13 Å. An element's sites are numbered as they come in the structure. The real crystal's pattern can be another.", "It isn't an altermagnet, since a translation takes one spin's atoms to the other's, which makes the two spins' bands the same at every k-point. None of the orders that were searched is one.", "The remaining notes are on the crystal's structure and ground state.", "Another structure of this formula, one from the Materials Project in space group P2_1, lies 65 meV per atom below the crystal."]}}